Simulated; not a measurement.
{"formula": "MnNbVO6", "space_group": "Cm", "property": "magnetic ground state among collinear orders", "method": {"name": "r²SCAN+U (U = 1.7 eV on Mn and 1 eV on V)", "program": "dft", "known_error": "On oxides and halides with a U in our tests, it told rightly whether a magnet has a net moment or is an antiferromagnet in 158 of 184, missed measured ordered moments by 0.3 μB on average, and gave an order to 10 of 11 that really have none. Its competing phases and elements may have used any of our builds. Put on one zero, their energies agreed within 0.13 meV per atom in nine of ten, but about one magnetic run in fifty ended in another state."}, "notes": ["The moments are spins alone, and a site's is that within a sphere whose radius is about 0.4 of its atom's shortest bond.", "In our tests on oxides of divalent Mn or Ni, the gap in r²SCAN with a U was mostly too narrow, by up to 1.8 eV."], "caution": "Some of these results are doubtful; see the notes after them.", "structure": {"cell": {"a": 9.576, "b": 3.645, "c": 6.77, "beta": 114.39}, "sites": [["Mn", "2a", 0, 0, 0], ["Nb", "2a", 0.1835, 0, 0.6362], ["V", "2a", 0.8145, 0, 0.3481], ["O", "2a", 0.0184, 0, 0.7059], ["O", "2a", 0.3053, 0, 0.4169], ["O", "2a", 0.3506, 0, 0.8943], ["O", "2a", 0.663, 0, 0.1104], ["O", "2a", 0.6942, 0, 0.5458], ["O", "2a", 0.9713, 0, 0.2912]], "relaxed_in": "r²SCAN+U (U = 1.7 eV on Mn and 1 eV on V)", "starting_structure": "a calculated one from the Open Quantum Materials Database"}, "values": {"magnetic_order": "antiferromagnetic", "kind_of_order_is_decided_in_this_method": true, "net_moment_μB_per_formula_unit": 0.0, "site_moments_μB": {"Mn": [4.13, -4.13], "V": [0.13, -0.13]}, "list_of_orders": [{"order": "the ground state's order (spins opposed in none of the Mn–Mn pairs at 3.65 Å, none at 5.12 Å and all at 6.73 Å)", "energy_meV_per_magnetic_atom": -0.5}, {"order": "spins opposed in none of the Mn–Mn pairs at 3.65 Å, none at 5.12 Å and half at 6.73 Å", "energy_meV_per_magnetic_atom": -0.3}, {"order": "parallel spins", "energy_meV_per_magnetic_atom": 0}, {"order": "spins opposed in none of the Mn–Mn pairs at 3.65 Å, all at 5.12 Å and none at 6.73 Å", "energy_meV_per_magnetic_atom": 1.0}, {"order": "spins opposed in all of the Mn–Mn pairs at 3.65 Å, half at 5.12 Å and half at 6.73 Å", "energy_meV_per_magnetic_atom": 6.2}]}, "ground_state": {"method": "r²SCAN+U", "program": "dft", "energy_above_hull_meV_per_atom": 36}, "notes_on_the_results": {"notes": ["By their coarse meshes of k-points, the list's energies can be several meV off.", "Spins are parallel out to 5.12 Å, and opposed in all of the Mn–Mn pairs at 6.73 Å and in all at 6.77 Å. The spins form alternating (001) layers, 6.2 Å apart.", "This is the lowest state found from ten collinear starts. The list's distances and energies, per Mn, are from rougher runs with fewer k-points, on the structure relaxed from parallel spins. With the full k-points, and relaxed only where that promised a gain, this state lies 0.6 meV per Mn below parallel spins. Relaxing this order promised next to no gain, so its structure is the one to which the parallel start relaxed. The list leaves out further states, from +1.4 up."]}}